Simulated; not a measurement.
{"formula": "CaP3O9", "space_group": "C222_1", "property": "band gap", "method": {"name": "HSE06, without phonons or spin–orbit coupling", "program": "dft", "known_error": "We have no test on such magnets, and in our tests on 44 magnetic insulators of 3d metals HSE06 missed the measured gap by 0.7 eV on average."}, "notes": ["Coordinates of k are in the reciprocal axes of the conventional cell.", "The remaining notes are on the crystal's structure and ground state.", "r²SCAN can choose the wrong magnetic order, or give one to a crystal that really has none."], "caution": "The crystal's structure or ground state is in some doubt; see the notes after the results.", "structure": {"cell": {"a": 8.605, "b": 11.116, "c": 7.277}, "sites": [["Ca", "4a", 0.1097, 0, 0], ["P", "4a", 0.7557, 0, 0], ["P", "8c", 0.0089, 0.3319, 0.4539], ["O", "4b", 0, 0.3821, 0.25], ["O", "8c", 0.0069, 0.1998, 0.0354], ["O", "8c", 0.1382, 0.3919, 0.9548], ["O", "8c", 0.1538, 0.3849, 0.5375], ["O", "8c", 0.1544, 0.0215, 0.6712]], "relaxed_in": "r²SCAN", "starting_structure": "a calculated one from the Alexandria database"}, "values": {"band_gap_eV": 0.89, "gap_type": "direct", "valence_top_at": "zone-boundary point k = (0, 1, 0)", "conduction_bottom_at": "zone-boundary point k = (0, 1, 0)", "least_direct_gap_eV": 0.89, "sizes_of_the_largest_moments_within_atomic_spheres_μB": {"O": 0.28}}, "ground_state": {"method": "r²SCAN", "program": "dft", "energy_above_hull_meV_per_atom": 89, "band_gap_eV": 0.4, "magnetic_order": "ferromagnetic", "kind_of_order_is_decided_in_this_method": false}, "notes_on_the_results": {"notes": ["Both edges belong to the minority spin.", "The remaining notes are on the crystal's structure and ground state.", "The magnetic order is undecided, since the lowest states are too close to rank with confidence."]}, "run_times": {"this_property": ["HSE06 single point with band energies (26 atoms, 3×3×3 k-mesh, bands at 5 k-points, spin-polarised): 44 s on 16 vCPUs (AMD EPYC)."]}}